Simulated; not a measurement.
{"formula": "RbKEu2As2", "space_group": "P4mm", "property": "band gap", "method": {"name": "HSE06, without phonons or spin–orbit coupling", "program": "our DFT code", "known_error": "In our tests on three rock-salt chalcogenides of divalent europium, HSE06's gap was 1 to 1.5 eV narrower than the measured one, and we have no test on its other compounds."}, "notes": ["The least direct gap is taken within one spin.", "With divalent europium this gap depends on the code: VASP's is usually about 0.3 eV narrower than our DFT code's.", "HSE06 with spin–orbit coupling isn't set up here for magnets.", "The remaining notes are on the crystal's structure and ground state.", "r²SCAN can make the volume of a compound of divalent Eu 5% too small.", "r²SCAN puts europium's filled 4f states too high, so the real gap may be much wider than r²SCAN's.", "r²SCAN+rVV10 can choose the wrong magnetic order, or give one to a crystal that really has none."], "structure": {"cell": {"a": 5.223, "c": 7.923}, "sites": [["Rb", "1a", 0, 0, 0], ["K", "1b", 0.5, 0.5, 0.2403], ["Eu", "2c", 0.5, 0, 0.6219], ["As", "1a", 0, 0, 0.4269], ["As", "1b", 0.5, 0.5, 0.8207]], "relaxed_in": "r²SCAN+rVV10", "starting_structure": "a calculated one from the Open Quantum Materials Database"}, "values": {"band_gap_eV": 1.25, "gap_type": "between opposite spins", "valence_top_at": "M", "conduction_bottom_at": "Γ", "least_direct_gap_eV": 1.36, "least_direct_gap_at": "M", "band_gap_with_spin_orbit_eV": null}, "ground_state": {"method": "r²SCAN+rVV10", "program": "our DFT code", "energy_above_hull_meV_per_atom": 71, "band_gap_eV": 0.12, "magnetic_order": "ferromagnetic"}, "notes_on_the_results": {"notes": ["The valence top is in the majority spin, and the conduction bottom in the other."]}, "run_times": {"this_property": ["Our DFT code, HSE06 single point with band energies (6 atoms, 32 k-points, bands at 2 k-points, spin-polarised): 30 s on 16 vCPUs (Intel Xeon)."]}}